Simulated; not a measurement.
{"formula": "NiMnO3", "space_group": "R-3", "property": "thermal expansion", "method": {"name": "the quasi-harmonic approximation to first order (Grüneisen's relation), by finite displacements in r²SCAN+U", "program": "The DFT code for the forces and stresses, with our own scripts for the phonons and their sums", "known_error": "In our test of r²SCAN on 31 insulators without moments, mostly simple and all bonded in three dimensions, the mean coefficient near 300 K was typically 9% from the measured one, and nine in ten were within 20%, while the seven whose axes were compared, all uniaxial, were typically 1 × 10⁻⁶/K off along an axis and 4 at worst, which a crystal that expands more may exceed."}, "notes": ["The phonons are frozen waves at 2 special wavevectors, in supercells of up to 40 atoms, with the crystal pulled and pushed by up to 0.8%.", "The modes and the stiffness are kept as at 0 K, so above 300 K a real crystal's coefficient usually rises further than these do.", "The full quasi-harmonic approximation, which lets the crystal soften as it swells and here, as a simplification, takes each frequency as a straight line in the strain, tends to overshoot in insulators.", "The listed modes are at the volume of 0 K, and their Grüneisen parameters are for pressure from all sides. A single mode's is less sure than a group's, above all at a low frequency.", "Left out are defects, melting and other changes of phase, and any anharmonicity beyond the modes' shift with strain.", "The spins are held in their order of 0 K at every temperature, so the change of volume as that order is lost, as in Invar, is left out too, as is their heat capacity.", "Heat's excitation of an ion's low-lying d or f levels isn't calculated, so where such levels are unequally filled the axes can be far off.", "A mean coefficient is over the directions, and at one temperature unless a range is named. The bulk moduli are Reuss's bound. Those at 0 and 300 K are the static lattice's at those temperatures' volumes, so they have only the softening that comes from swelling. The modes are grouped by frequency, and their Grüneisen parameters are weighted by heat capacity. Those, the thermal pressures and any compliances are at the volume of 0 K with zero-point motion, and the mean coefficient is the thermal pressure over three times the modulus there.", "Wavevectors q are in the reciprocal axes of the conventional cell.", "The remaining notes are on the crystal's structure and ground state.", "In our tests on oxides, the gap in r²SCAN with a U missed measured ones by 0.5 eV on average, and was about as often too wide as too narrow.", "r²SCAN+U can choose the wrong magnetic order, or give one to a crystal that really has none."], "values": {"mean_linear_expansion_at_300_K_1e-6_per_K": 7.0, "expansion_by_axis_at_300_K_1e-6_per_K": {"a": 6.1, "b": 6.1, "c": 8.9}, "thermal_pressure_by_axis_at_300_K_MPa_per_K": {"a": 4.1, "b": 4.1, "c": 4.2}, "compliances_at_0_K_per_TPa": {"S11 + S12": 2.55, "S13": -1.06, "S33": 4.19}, "mean_linear_expansion_by_temperature_1e-6_per_K": {"100 K": 2.1, "200 K": 5.1, "300 K": 7.0, "400 K": 8.0, "500 K": 8.5, "700 K": 9.1, "1000 K": 9.4, "1300 K": 9.5}, "mean_linear_expansion_from_300_to_1000_K_1e-6_per_K": 8.8, "fully_quasi_harmonic_expansion_at_300_K_1e-6_per_K": 7.2, "mean_gruneisen_parameter_at_300_K": 1.33, "mean_frequency_by_third_of_the_modes_cm-1": {"lowest": 210, "middle": 413, "highest": 600}, "gruneisen_parameter_by_third_of_the_modes": {"lowest": 1.4, "middle": 1.2, "highest": 1.4}, "part_of_mean_expansion_by_third_of_the_modes_1e-6_per_K": {"lowest": 3.1, "middle": 2.1, "highest": 1.8}, "thermal_pressure_at_300_K_MPa_per_K": 4.2, "zero_point_swelling_percent_of_volume": 0.85, "volume_at_300_K_Å3_per_atom": 9.58, "density_at_300_K_g_per_cm3": 5.6, "static_bulk_modulus_GPa": 205, "bulk_modulus_at_0_K_GPa": 198, "bulk_modulus_at_300_K_GPa": 196, "heat_capacity_at_constant_pressure_at_300_K_J_per_K_mol_atoms": 18.2, "specific_heat_at_300_K_J_per_g_K": 0.562, "calculated_wavevectors": [{"at": "q = (0, 0, 3/4)", "percent_of_zone": 25.0, "modes_as_cm-1_and_gruneisen_parameter": [[76, 2.1], [76, 2.1], [130, 1.4], [192, 1.89], [206, 1.93], [206, 1.93], [262, 1.61], [262, 1.61], [278, 0.87], [312, 1.23], [347, 0.99], [347, 0.99], [403, 1.21], [406, 0.83], [406, 0.83], [418, 1.05], [418, 1.05], [439, 0.93], [502, 1.48], [502, 1.48], [518, 1.41], [518, 1.41], [548, 1.37], [580, 1.61], [580, 1.61], [619, 1.62], [619, 1.62], [623, 1.15], [661, 1.33], [698, 1.26]]}, {"at": "q = (0, 1/2, 1/4)", "percent_of_zone": 75.0, "modes_as_cm-1_and_gruneisen_parameter": [[150, 1.1], [157, 0.8], [173, 1.09], [176, 1.35], [197, 1.55], [217, 1.54], [240, 1.59], [257, 0.98], [271, 1.86], [291, 1.11], [314, 1.61], [348, 1.04], [366, 1.22], [391, 1.43], [404, 1.1], [411, 1.25], [434, 0.92], [444, 0.89], [497, 1.47], [504, 1.36], [524, 1.33], [539, 1.25], [571, 1.57], [577, 1.54], [585, 1.51], [601, 1.42], [634, 1.34], [646, 1.43], [653, 1.35], [678, 1.32]]}]}, "structure": {"cell": {"a": 4.908, "c": 13.618}, "sites": [["Ni", "6c", 0, 0, 0.1441], ["Mn", "6c", 0, 0, 0.3433], ["O", "18f", 0.0192, 0.3148, 0.2554]], "relaxed_in": "r²SCAN+U (U = 2.4 eV on Ni and 1.7 eV on Mn)", "starting_structure": "a calculated one from the Materials Project"}, "ground_state": {"method": "r²SCAN+U", "program": "dft", "energy_above_hull_meV_per_atom": 0, "magnetic_order": "ferrimagnetic"}, "notes_on_the_results": {"notes": ["As a check, a set that samples the zone more coarsely (one special wavevector, in a supercell of 20 atoms) gives a mean coefficient of 6.9 × 10⁻⁶/K and a mean Grüneisen parameter of 1.32, both at 300 K. Along an axis the two sets' coefficients differ by up to 0.1 × 10⁻⁶/K. Both sets were chosen by the learned potential PET-OMat, which gives 7.7 × 10⁻⁶/K for the mean coefficient at 300 K, on a structure that the potential relaxed and DFT didn't.", "In the coarser set of wavevectors, the Grüneisen parameters of the groups of modes differ by up to 0.02, and their mean frequencies by up to 2%.", "No mode at these wavevectors has a negative Grüneisen parameter.", "In DFT the crystal has no imaginary mode at the wavevectors that were calculated for these numbers, near the volume that zero-point motion gives it. It is stable throughout the zone in the learned potential PET-OMat, on a structure that the potential relaxed and DFT didn't.", "A separate calculation of its harmonic spectrum, by frozen waves, found no imaginary mode at its own wavevectors."]}, "run_times": {"this_property": ["The learned potential PET-OMat, relaxation, and quasi-harmonic phonons in supercells (10-atom unit cell): 65 s on 4 vCPUs (AMD EPYC).", "r²SCAN+U single point, 20 runs (10 atoms, 245 k-points, spin-polarised): 9 to 15 s each on 4 vCPUs (AMD EPYC), summing to 4.1 min.", "r²SCAN+U single point, 144 runs (spin-polarised): from 24 s (20 atoms, 140 k-points) to 2.0 min (40 atoms, 72 k-points) on 16 vCPUs, summing to 2.5 h.", "Together these used 41 vCPU-hours."]}}